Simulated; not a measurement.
{"formula": "LaCuIn5", "space_group": "P4/mmm", "property": "orbital make-up of the electronic states", "method": {"name": "r²SCAN, with Löwdin's projections of the states", "program": "our DFT code", "known_error": "In our tests on 61 crystals, our DFT code and VASP agreed within 0.05 eV on a centre and 1 point on a share nine times in ten, but another choice of orbitals often changes a share by 10 to 60% of itself, and typically moves a centre by 0.1 eV, or by 0.3 for an early metal's d and 0.7 for a metal's p."}, "notes": ["Our DFT code projects the states on free atoms' orbitals, made orthogonal by Löwdin's method, and our own script averages over energy, so counts and shares are approximate.", "A shell's centre is the mean energy of the middle 80% of its filled states, over all its element's atoms, and its marks are the means around their 10% and 90% points. Its count includes its share of the bonds, so a formally empty shell has one too.", "Energies are from the Fermi level, and states are counted down to −12 eV, or −17 for La 5d, In 5s and In 5p. A shell may have gaps between its marks, so its centre is a mean and needn't be a level. Weight in a distant band can pull a mark far out, and the centre too.", "Densities of states are of both spins, and are converged to about 5%, except beside narrow peaks and in dips. Those at the Fermi level are averaged over about 0.1 eV, so beside a steep edge they take in its tail.", "The rest of the states lies in shells that aren't named, such as most elements' outer s, or in no orbital, as between the atoms. Most metals' empty p shells aren't projected on, so their neighbours' counts and shares take in part of that weight.", "The d shell of La is wide enough to take in part of the neighbours' states, so its weight in the filled states and at the Fermi level can be too high.", "The f shell of La is empty in the free atom, so its count is mixed in from other states, and its weight in the filled states and at the Fermi level depends much on the projection.", "These states are calculated without spin–orbit coupling, which would split In 5p."], "values": {"filled_shells": {"La 5d": {"electrons_per_atom": 2.5, "centre_eV": -2.47, "lower_mark_eV": -6.1, "upper_mark_eV": -0.5}, "La 4f": {"electrons_per_atom": 0.2, "centre_eV": -1.13, "lower_mark_eV": -3.7, "upper_mark_eV": -0.1}, "Cu 3d": {"electrons_per_atom": 9.7, "centre_eV": -3.46, "lower_mark_eV": -4.1, "upper_mark_eV": -2.8}, "In 5s": {"electrons_per_atom": 1.2, "centre_eV": -5.43, "lower_mark_eV": -8.2, "upper_mark_eV": -1.8}, "In 5p": {"electrons_per_atom": 1.9, "centre_eV": -3.03, "lower_mark_eV": -7.1, "upper_mark_eV": -0.6}}, "states_at_the_fermi_level_per_eV_per_atom": 0.43, "mean_states_per_eV_per_atom_in_ranges_from_the_fermi_level": {"−1.5 to 0 eV": 0.41, "−0.3 to 0 eV": 0.42, "0 to 0.3 eV": 0.41, "0 to 1.5 eV": 0.47}, "shares_at_the_fermi_level_percent": {"In 5p": 53, "In 5s": 17, "La 5d": 16, "La 4f": 5, "Cu 3d": 4, "the rest": 5}, "states_at_the_fermi_level_per_eV_per_atom_of_its_element": {"La 5d": 0.49, "La 4f": 0.16, "Cu 3d": 0.13, "In 5s": 0.1, "In 5p": 0.32}}, "structure": {"cell": {"a": 4.759, "c": 7.576}, "sites": [["La", "1a", 0, 0, 0], ["Cu", "1b", 0, 0, 0.5], ["In", "1c", 0.5, 0.5, 0], ["In", "4i", 0, 0.5, 0.306]], "relaxed_in": "r²SCAN", "starting_structure": "a calculated one from the Alexandria database"}, "ground_state": {"method": "r²SCAN", "program": "our DFT code", "energy_above_hull_meV_per_atom": 25, "magnetic_order": "none"}, "notes_on_the_results": {"notes": ["Within 1.5 eV of the Fermi level the density of states, per eV and atom and averaged over about 0.1 eV, is highest (0.69) at the upper end of that range. Within 1.5 eV of the Fermi level it is lowest (0.33) at −0.60 eV."]}, "run_times": {"this_property": ["Our DFT code, r²SCAN single point with density of states (7 atoms, 320 k-points, 1,764-point k-mesh for the density of states): 38 s on 4 vCPUs (AMD EPYC)."]}}